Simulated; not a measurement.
{"formula": "TiRuCl6", "space_group": "P31m", "property": "Mössbauer parameters", "of": {"nucleus": "99Ru"}, "method": {"name": "r²SCAN+rVV10", "program": "dft", "known_error": "In our tests its isomer shifts missed 11 measured ones by 0.06 mm/s on average, of a range of 1.9."}, "notes": ["The isomer shift is against Ru metal, from the density at the nucleus by a straight line that is fitted to the measured shifts of 11 sites. Four of those are complex ions, which we calculated in salts of our own choice. We haven't compared this nucleus's calculated couplings with measured ones.", "The remaining notes are on the crystal's structure and ground state.", "In our tests on five chlorides and bromides, the gap in r²SCAN with a U was up to 1.5 eV too narrow."], "values": {"sites": {"Ru": {"isomer_shift_mm_per_s": -0.72, "quadrupole_coupling_mm_per_s": 0.57, "Vzz_1e21_V_per_m2": 7.34, "asymmetry": 0, "Vzz_axis": "along c (towards a neighbouring Ti)"}}}, "structure": {"cell": {"a": 6.127, "c": 5.709}, "sites": [["Ti", "1a", 0, 0, 0], ["Ru", "1a", 0, 0, 0.4616], ["Cl", "3c", 0.3005, 0, 0.7244], ["Cl", "3c", 0.6814, 0, 0.2237]], "relaxed_in": "r²SCAN+U+rVV10 (U = 1.4 eV on Ti)", "starting_structure": "a guess, made by putting other elements into another crystal's structure, and relaxing or resizing it with learned potentials"}, "ground_state": {"method": "r²SCAN+U+rVV10", "program": "dft", "energy_above_hull_meV_per_atom": 0, "magnetic_order": "none"}, "notes_on_the_results": {"notes": ["The parameters are for atoms at rest. Velocities are for the γ ray of 89.4 keV. They are calculated without the U, on the structure that r²SCAN+U+rVV10 gave. The coupling is eQVzz, for the excited level's tabulated quadrupole moment Q of +231 mb (Stone, IAEA, INDC(NDS)-0833, 2021).", "By Löwdin's projections, Ru's d orbitals hold 7.02 electrons, and dxy + dx²−y² − (dxz + dyz)/2 − dz² is +0.21, with z along the axis of Vzz. These counts move charge from anions to cations, so they compare only between sites with like neighbours, and to about 0.03 electron. A positive imbalance makes Vzz more positive, but uneven p orbitals, which aren't counted, often outweigh it."]}, "run_times": {"this_property": ["r²SCAN+rVV10 single point, 2 runs (8 atoms): 11 s (4×4×4 k-mesh) and 14 s (252 k-points) on 4 vCPUs (Intel Xeon).", "r²SCAN+rVV10 single point with electric field gradients (8 atoms, 252 k-points): 21 s on 4 vCPUs (Intel Xeon).", "r²SCAN+rVV10 single point (8 atoms, 252 k-points): 31 s on 4 vCPUs (Intel Xeon).", "Together these used 5.1 vCPU-minutes."]}}